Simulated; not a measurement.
{"formula": "NbMoS4", "space_group": "Pm", "property": "orbital make-up of the electronic states", "method": {"name": "r²SCAN+rVV10, with Löwdin's projections of the states", "program": "our DFT code", "known_error": "In our tests on 61 crystals, our DFT code and VASP agreed within 0.05 eV on a centre and 1 point on a share nine times in ten, but another choice of orbitals often changes a share by 10 to 60% of itself, and typically moves a centre by 0.1 eV, or by 0.3 for an early metal's d and 0.7 for a metal's p."}, "notes": ["Our DFT code projects the states on free atoms' orbitals, made orthogonal by Löwdin's method, and our own script averages over energy, so counts and shares are approximate.", "A shell's centre is the mean energy of the middle 80% of its filled states, over all its element's atoms, and its marks are the means around their 10% and 90% points. Its count includes its share of the bonds, so a formally empty shell has one too.", "Energies are from the valence-band top, and states are counted down to −17 eV. A shell may have gaps between its marks, so its centre is a mean and needn't be a level. Weight in a distant band can pull a mark far out, and the centre too.", "The shares of the highest filled and the lowest empty state are means over any states that are degenerate with them. Those within 0.3 eV can differ, since a flatter band nearby can outweigh that state.", "The rest of the states lies in shells that aren't named, such as most elements' outer s, or in no orbital, as between the atoms. Most metals' empty p shells aren't projected on, so their neighbours' counts and shares take in part of that weight.", "The remaining notes are on the crystal's structure and ground state.", "r²SCAN+rVV10 can choose the wrong magnetic order, or give one to a crystal that really has none."], "caution": "The crystal's structure or ground state is in some doubt; see the notes after the results.", "values": {"filled_shells": {"Nb 4d": {"electrons_per_atom": 4.0, "centre_eV": null, "lower_mark_eV": null, "upper_mark_eV": -0.3}, "Mo 4d": {"electrons_per_atom": 5.1, "centre_eV": -2.87, "lower_mark_eV": null, "upper_mark_eV": -0.3}, "S 3p": {"electrons_per_atom": 4.3, "centre_eV": -3.03, "lower_mark_eV": -5.2, "upper_mark_eV": -1.0}}, "shares_within_0.3_eV_of_the_valence_band_top_percent": {"Mo 4d": 37, "S 3p": 30, "Nb 4d": 29, "the rest": 4}, "shares_within_0.3_eV_of_the_conduction_band_bottom_percent": {"Nb 4d": 41, "Mo 4d": 33, "S 3p": 21, "the rest": 4}, "shares_of_the_highest_filled_state_percent": {"Mo 4d": 41, "Nb 4d": 30, "S 3p": 26, "the rest": 3}, "shares_of_the_lowest_empty_state_percent": {"Mo 4d": 40, "Nb 4d": 37, "S 3p": 19, "the rest": 4}}, "structure": {"cell": {"a": 5.665, "b": 3.268, "c": 6.349, "beta": 107.42}, "sites": [["Nb", "1a", 0, 0, 0], ["Mo", "1b", 0.4888, 0.5, 0.9996], ["S", "1a", 0.5717, 0, 0.7485], ["S", "1a", 0.7401, 0, 0.2505], ["S", "1b", 0.0777, 0.5, 0.7407], ["S", "1b", 0.2514, 0.5, 0.2578]], "relaxed_in": "r²SCAN+rVV10", "starting_structure": "a calculated one from the Materials Project"}, "ground_state": {"method": "r²SCAN+rVV10", "program": "our DFT code", "energy_above_hull_meV_per_atom": 13, "magnetic_order": "antiferromagnetic"}, "notes_on_the_results": {"notes": ["Part of Nb 4d lies far down, among the s bands, which pull its lower mark down to −9.3 eV, and can pull its centre too, which comes out at −3.02 eV, so neither is given as a value.", "Part of Mo 4d lies far down, among the s bands, which pull its lower mark down to −7.9 eV, so that isn't given as a value.", "The remaining notes are on the crystal's structure and ground state.", "In r²SCAN+rVV10, a gap as narrow as this crystal's is often half the real one, or less."]}, "run_times": {"this_property": ["Our DFT code, r²SCAN+rVV10 single point with density of states (12 atoms, 180 k-points, 1,296-point k-mesh for the density of states, spin-polarised): 68 s on 16 vCPUs (AMD EPYC)."]}}